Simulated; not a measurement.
{"formula": "Ag2CdSnS4", "space_group": "Pc", "property": "effective masses", "method": {"name": "r²SCAN+rVV10 without spin–orbit coupling or phonons, as the bare bands' conductivity masses, averaged over each edge's carriers at 300 K", "program": "The DFT code and BoltzTraP2 26.3.1"}, "notes": ["A carrier's mass is the harmonic mean over directions.", "The distance to the next band is the least at one k-point, among the states within 0.1 eV of the edge.", "The remaining notes are on the crystal's structure and ground state.", "r²SCAN+rVV10 puts Cu's and Ag's filled d levels too high, so such a compound's gap is typically 0.6 to 1.1 eV too narrow, and can close."], "caution": "Some of these results are doubtful; see the notes after them.", "structure": {"cell": {"a": 6.728, "b": 7.04, "c": 10.606, "beta": 129.48}, "sites": [["Ag", "2a", 0, 0.1572, 0], ["Ag", "2a", 0.2645, 0.3289, 0.7529], ["Cd", "2a", 0.7484, 0.3238, 0.2454], ["Sn", "2a", 0.4995, 0.1747, 0.4987], ["S", "2a", 0.1365, 0.3309, 0.2557], ["S", "2a", 0.3747, 0.1468, 0.997], ["S", "2a", 0.6279, 0.333, 0.7424], ["S", "2a", 0.8595, 0.178, 0.5009]], "relaxed_in": "r²SCAN+rVV10", "starting_structure": "a calculated one from the Open Quantum Materials Database"}, "values": {"electron_mass_mₑ": 0.15, "electron_masses_by_direction_mₑ": {"at 4° from a": 0.14, "along b": 0.15, "at 4° from the normal to the ab plane": 0.16}, "electron_density_of_states_mass_mₑ": 0.14, "effective_density_of_conduction_states_at_300_K_per_cm3": 1.3e+18, "conduction_bottom_at": "Γ", "distance_to_the_next_conduction_band_eV": 1.06, "hole_mass_mₑ": 1.3, "hole_masses_by_direction_mₑ": {"along b": 1.0, "at 5° from the normal to the ab plane": 1.4, "at 5° from a": 1.6}, "hole_density_of_states_mass_mₑ": 1.6, "effective_density_of_valence_states_at_300_K_per_cm3": 5.3e+19, "valence_top_at": "Γ", "distance_to_the_next_valence_band_eV": 0.01}, "ground_state": {"method": "r²SCAN+rVV10", "program": "dft", "energy_above_hull_meV_per_atom": 6, "magnetic_order": "none"}, "notes_on_the_results": {"notes": ["The gap of these bands, 0.89 eV, is well under HSE06's with spin–orbit coupling, 1.57, so a light band's mass is probably too light."], "on_the_method": {"known_error": "These bands' gap is far from HSE06's, which our tests don't cover, and a light band's mass can then be off by a factor of two or more."}}, "run_times": {"this_property": ["r²SCAN+rVV10 single point with band energies, 7 runs (16 atoms, 72 k-points): from 11 s (bands at 1 k-point) to 2.1 min (bands at 320 k-points) on 16 vCPUs (AMD EPYC), summing to 6.5 min.", "BoltzTraP2, band interpolation and Boltzmann transport (16 atoms, 6 bands, 464 irreducible k-points): 22 s on 4 vCPUs (AMD EPYC).", "Together these used 1.8 vCPU-hours."]}}